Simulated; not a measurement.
{"series": "CCCCC* → CCC* + C2*, on the clean faces of conductors", "what_changes": "the face", "about": "These values are gathered from the members' own records, and the series may have further members that aren't given here. A pair of members is compared in the methods that have both. The methods disagree on it if two put it in opposite orders, each by more than any stated margin, and it's otherwise too close to tell if one is within that margin. Signs are counted likewise. A percentage is null where the mean size is within the margin. Agreement between methods doesn't show that they're right.", "quantities": [{"quantity": "the reaction's energy, in eV", "methods_and_checks": ["Plane-wave PAW DFT. rev-vdW-DF2 made the structures and vibrations, from starts that learned potentials proposed, and r²SCAN+rVV10, optB88-vdW and RPBE are single points on those structures. optB88-vdW is close kin to rev-vdW-DF2, so their agreement shows little, and RPBE has no dispersion, so it binds large fragments too weakly. A star marks what is adsorbed. Each fragment is alone in its cell on a clean face, where a film that grows is crowded and rough. Energies are electronic, with no zero-point energy unless they say so. Against 9 binding energies of H, O and small molecules on Ru, Rh and Ir, derived from measurements, the mean absolute error was 0.33 eV (29% of the mean size) in rev-vdW-DF2, 0.49 (43%) in r²SCAN+rVV10, 0.33 (29%) in optB88-vdW and 0.29 (25%) in RPBE. In rev-vdW-DF2, all of them were too strong. RPBE's error is mostly that of NH₃ and two alkanes, which it binds too weakly or not at all. In rev-vdW-DF2, 7 differences between them of over 0.2 eV (0.61 on average) were 25% off, and 100% had the right sign. So rev-vdW-DF2 missed our pass mark (0.2 eV and 25%, with differences under 50% off and 85% right in sign). Trends between faces are barely tested. No measured case had a halogen, a precursor or a large ligand, or was on Mo or a compound. No measured case had B, Si, P, a bare cluster or a C–C scission, and the error in an energy of formation grows with each atom."], "members": [{"member": "Al₃Sc(111)", "note": "C2* moves an atom of the slab by 0.87 Å, so it doesn't simply lie on the face as that was cut.", "rev-vdW-DF2": -0.21, "r²SCAN+rVV10": -0.28, "optB88-vdW": -0.36, "RPBE": 0.04}, {"member": "Al₃Ta(110)", "rev-vdW-DF2": -0.95, "r²SCAN+rVV10": -1.08, "optB88-vdW": -1.03, "RPBE": -1.02}, {"member": "Al₃Ti(110)", "rev-vdW-DF2": -0.58, "r²SCAN+rVV10": -0.76, "optB88-vdW": -0.68, "RPBE": -0.78}, {"member": "C54-TiSi₂(111)", "note": "CCC* moves an atom of the slab by 0.86 Å, so it doesn't simply lie on the face as that was cut.", "rev-vdW-DF2": 0.43, "r²SCAN+rVV10": 0.62, "optB88-vdW": 0.5, "RPBE": 0.68}, {"member": "CoAl(110)", "note": "C2* had the program's warning on its electronic state: unconfirmed nonmagnetic state. CCC* has a moment, but r²SCAN+rVV10 would make the whole slab a magnet. So that method ran without spin, and its energy includes rev-vdW-DF2's change with spin, of -0.00 eV. CCC* had the program's warning on its electronic state: unconfirmed state.", "rev-vdW-DF2": 0.12, "r²SCAN+rVV10": 0.07, "optB88-vdW": 0.07, "RPBE": 0.06}, {"member": "CoSi(100)", "rev-vdW-DF2": -0.04, "r²SCAN+rVV10": -0.32, "optB88-vdW": -0.02, "RPBE": 0.01}, {"member": "CoSi₂(111)", "note": "CCCCC* moves an atom of the slab by 1.28 Å, so it doesn't simply lie on the face as that was cut. CCC* moves an atom of the slab by 1.05 Å, so it doesn't simply lie on the face as that was cut.", "rev-vdW-DF2": 0.82, "r²SCAN+rVV10": 0.64, "optB88-vdW": 0.85, "RPBE": 0.85}, {"member": "CsCl-type RuSi(110)", "rev-vdW-DF2": 0.34, "r²SCAN+rVV10": 0.29, "optB88-vdW": 0.31, "RPBE": 0.5}, {"member": "Ir(111)", "rev-vdW-DF2": 0.35, "r²SCAN+rVV10": 0.11, "optB88-vdW": 0.57, "RPBE": 0.44}, {"member": "Ir(211)", "rev-vdW-DF2": -0.67, "r²SCAN+rVV10": -0.92, "optB88-vdW": -0.35, "RPBE": -0.37}, {"member": "IrAl(110)", "rev-vdW-DF2": -0.06, "r²SCAN+rVV10": -0.25, "optB88-vdW": -0.07, "RPBE": -0.07}, {"member": "IrSi(011)", "rev-vdW-DF2": 0.43, "r²SCAN+rVV10": 0.56, "optB88-vdW": 0.46, "RPBE": 0.49}, {"member": "MnP-type RhSi(011)", "rev-vdW-DF2": 0.78, "r²SCAN+rVV10": 0.78, "optB88-vdW": 0.84, "RPBE": 0.84}, {"member": "Mo(110)", "rev-vdW-DF2": -0.85, "r²SCAN+rVV10": -0.92, "optB88-vdW": -0.93, "RPBE": -0.88}, {"member": "Mo(321)", "rev-vdW-DF2": -0.55, "r²SCAN+rVV10": -0.65, "optB88-vdW": -0.6, "RPBE": -0.59}, {"member": "Mo₃Si(110)", "rev-vdW-DF2": 0.59, "r²SCAN+rVV10": 0.58, "optB88-vdW": 0.46, "RPBE": 0.54}, {"member": "NbSi₂(10-12)", "note": "CCC* moves an atom of the slab by 0.91 Å, so it doesn't simply lie on the face as that was cut.", "rev-vdW-DF2": -0.31, "r²SCAN+rVV10": -0.41, "optB88-vdW": -0.35, "RPBE": -0.3}, {"member": "NiAl(110)", "rev-vdW-DF2": 0.22, "r²SCAN+rVV10": 0.07, "optB88-vdW": 0.06, "RPBE": 0.36}, {"member": "NiSi(111)", "note": "CCCCC* moves distant atoms of the slab by up to 0.54 Å, so its energy may include a change of the face itself.", "rev-vdW-DF2": -0.57, "r²SCAN+rVV10": -0.77, "optB88-vdW": -0.45, "RPBE": -0.3}, {"member": "NiSi₂(111)", "rev-vdW-DF2": 0.53, "r²SCAN+rVV10": 0.51, "optB88-vdW": 0.52, "RPBE": 0.5}, {"member": "PtSi(011)", "note": "CCC* moves an atom of the slab by 0.86 Å, so it doesn't simply lie on the face as that was cut.", "rev-vdW-DF2": 1.4, "r²SCAN+rVV10": 1.41, "optB88-vdW": 1.38, "RPBE": 1.58}, {"member": "Rh(111)", "rev-vdW-DF2": 0.18, "r²SCAN+rVV10": 0.06, "optB88-vdW": 0.23, "RPBE": 0.16}, {"member": "Rh(211)", "rev-vdW-DF2": -0.7, "r²SCAN+rVV10": -0.8, "optB88-vdW": -0.69, "RPBE": -0.77}, {"member": "RhAl(110)", "rev-vdW-DF2": 0.37, "r²SCAN+rVV10": 0.21, "optB88-vdW": 0.4, "RPBE": 0.58}, {"member": "Ru(0001)", "rev-vdW-DF2": -0.16, "r²SCAN+rVV10": -0.3, "optB88-vdW": -0.14, "RPBE": -0.16}, {"member": "Ru(10-15)", "rev-vdW-DF2": -0.83, "r²SCAN+rVV10": -0.93, "optB88-vdW": -0.87, "RPBE": -0.88}, {"member": "RuAl(100)", "rev-vdW-DF2": 0.95, "r²SCAN+rVV10": 0.75, "optB88-vdW": 0.96, "RPBE": 1.07}, {"member": "TaSi₂(10-12)", "note": "CCC* moves an atom of the slab by 0.9 Å, so it doesn't simply lie on the face as that was cut.", "rev-vdW-DF2": -0.26, "r²SCAN+rVV10": -0.32, "optB88-vdW": -0.38, "RPBE": -0.3}, {"member": "tetragonal MoSi₂(112)", "note": "CCCCC* moves an atom of the slab by 1.08 Å, so it doesn't simply lie on the face as that was cut. CCC* moves distant atoms of the slab by up to 0.52 Å, so its energy may include a change of the face itself.", "rev-vdW-DF2": 0.82, "r²SCAN+rVV10": 0.67, "optB88-vdW": 0.72, "RPBE": 0.56}, {"member": "tetragonal WSi₂(112)", "note": "CCCCC* moves an atom of the slab by 1.09 Å, so it doesn't simply lie on the face as that was cut. CCC* moves distant atoms of the slab by up to 0.5 Å, so its energy may include a change of the face itself.", "rev-vdW-DF2": 0.9, "r²SCAN+rVV10": 0.73, "optB88-vdW": 0.81, "RPBE": 0.64}, {"member": "γ-TiAl(110)", "rev-vdW-DF2": 0.17, "r²SCAN+rVV10": 0.16, "optB88-vdW": 0.06, "RPBE": 0.25}, {"member": "δ-Ni₂Si(100)", "rev-vdW-DF2": 0.33, "r²SCAN+rVV10": 0.27, "optB88-vdW": 0.52, "RPBE": 0.32}, {"member": "η₂-CuAl(001)", "rev-vdW-DF2": 1.25, "r²SCAN+rVV10": 0.95, "optB88-vdW": 1.32, "RPBE": 1.38}, {"member": "θ-CuAl₂(001)", "note": "CCCCC* moves distant atoms of the slab by up to 0.49 Å, so its energy may include a change of the face itself. CCC* moves an atom of the slab by 0.86 Å, so it doesn't simply lie on the face as that was cut.", "rev-vdW-DF2": 0.47, "r²SCAN+rVV10": 0.62, "optB88-vdW": 0.29, "RPBE": 0.56}, {"member": "θ-CuAl₂(101)", "note": "CCCCC* moves an atom of the slab by 0.76 Å, so it doesn't simply lie on the face as that was cut. C2* moves an atom of the slab by 0.76 Å, so it doesn't simply lie on the face as that was cut. CCC* moves an atom of the slab by 0.89 Å, so it doesn't simply lie on the face as that was cut.", "rev-vdW-DF2": 0.3, "r²SCAN+rVV10": 0.28, "optB88-vdW": 0.2, "RPBE": 0.67}], "agreement": {"margin": 0.05, "all methods but RPBE": {"on_each_member's_sign": {"agree": 34, "disagree": 0, "too_close_to_tell": 1}, "on_each_pair's_order": {"agree": 514, "disagree": 23, "too_close_to_tell": 58}}, "all methods": {"on_each_member's_sign": {"agree": 33, "disagree": 0, "too_close_to_tell": 2}, "on_each_pair's_order": {"agree": 493, "disagree": 44, "too_close_to_tell": 58}}, "r²SCAN+rVV10 against rev-vdW-DF2": {"on_each_member's_sign": {"agree": 34, "disagree": 0, "too_close_to_tell": 1}, "on_each_pair's_order": {"agree": 536, "disagree": 3, "too_close_to_tell": 56}, "mean_difference": -0.0966, "mean_absolute_difference_as_percent_of_the_mean_size": 23.5, "mean_absolute_difference_in_changes_between_members_as_percent_of_their_mean_size": 17.8}, "optB88-vdW against rev-vdW-DF2": {"on_each_member's_sign": {"agree": 34, "disagree": 0, "too_close_to_tell": 1}, "on_each_pair's_order": {"agree": 538, "disagree": 12, "too_close_to_tell": 45}, "mean_difference": -0.0114, "mean_absolute_difference_as_percent_of_the_mean_size": 15.7, "mean_absolute_difference_in_changes_between_members_as_percent_of_their_mean_size": 16.7}, "RPBE against rev-vdW-DF2": {"on_each_member's_sign": {"agree": 33, "disagree": 0, "too_close_to_tell": 2}, "on_each_pair's_order": {"agree": 526, "disagree": 17, "too_close_to_tell": 52}, "mean_difference": 0.0471, "mean_absolute_difference_as_percent_of_the_mean_size": 21.9, "mean_absolute_difference_in_changes_between_members_as_percent_of_their_mean_size": 23.3}}}, {"quantity": "the barrier, as the rise from the reactants to the highest of them, the top and the products, in eV", "methods_and_checks": ["Plane-wave PAW DFT. rev-vdW-DF2 made the structures and vibrations, from starts that learned potentials proposed, and r²SCAN+rVV10, optB88-vdW and RPBE are single points on those structures. optB88-vdW is close kin to rev-vdW-DF2, so their agreement shows little, and RPBE has no dispersion, so it binds large fragments too weakly. A star marks what is adsorbed. Each fragment is alone in its cell on a clean face, where a film that grows is crowded and rough. Energies are electronic, with no zero-point energy unless they say so. Against 15 barriers of small molecules on Ru, Rh, Ir and NiAl, derived from measurements (three are those of functionals that match molecular beams, one of them RPBE), the mean absolute error was 0.41 eV (46% of the mean size) in rev-vdW-DF2, 0.50 (55%) in r²SCAN+rVV10, 0.35 (39%) in optB88-vdW and 0.16 (18%) in RPBE. On average rev-vdW-DF2 put the 7 from the gas 0.56 eV (77%) too low, the 5 splittings on the surface 0.29 eV (31%) too low and the 3 recombinations 0.28 eV (22%) too high. In rev-vdW-DF2, 29 differences between them of over 0.2 eV (0.87 on average) were 58% off, and 86% had the right sign. So rev-vdW-DF2 missed our pass mark (0.2 eV and 25%, with differences under 50% off and 85% right in sign). RPBE met it. Trends between faces are barely tested. No measured case had a halogen, a precursor or a large ligand, or was on Mo or a silicide. No measured case had B, Si, P, a bare cluster or a C–C scission, and the error in an energy of formation grows with each atom."], "members": [{"member": "Al₃Sc(111)", "note": "C2* moves an atom of the slab by 0.87 Å, so it doesn't simply lie on the face as that was cut. The top moves an atom of the slab by 1.21 Å, so it doesn't simply lie on the face as that was cut.", "rev-vdW-DF2": 1.28, "r²SCAN+rVV10": 1.32, "optB88-vdW": 1.14, "RPBE": 1.5}, {"member": "Al₃Ta(110)", "rev-vdW-DF2": 0.94, "r²SCAN+rVV10": 0.94, "optB88-vdW": 0.89, "RPBE": 1.1}, {"member": "Al₃Ti(110)", "rev-vdW-DF2": 1.09, "r²SCAN+rVV10": 1.04, "optB88-vdW": 1.04, "RPBE": 1.06}, {"member": "C54-TiSi₂(111)", "note": "CCC* moves an atom of the slab by 0.86 Å, so it doesn't simply lie on the face as that was cut. The top moves an atom of the slab by 1.44 Å, so it doesn't simply lie on the face as that was cut. ", "rev-vdW-DF2": 1.38, "r²SCAN+rVV10": 1.38, "optB88-vdW": 1.33, "RPBE": 1.45}, {"member": "CoAl(110)", "note": "C2* had the program's warning on its electronic state: unconfirmed nonmagnetic state. CCC* has a moment, but r²SCAN+rVV10 would make the whole slab a magnet. So that method ran without spin, and its energy includes rev-vdW-DF2's change with spin, of -0.00 eV. CCC* had the program's warning on its electronic state: unconfirmed state. The top has a moment, but r²SCAN+rVV10 would make the whole slab a magnet. So that method ran without spin, and its energy includes rev-vdW-DF2's change with spin, of -0.00 eV.", "rev-vdW-DF2": 1.4, "r²SCAN+rVV10": 1.37, "optB88-vdW": 1.44, "RPBE": 1.3}, {"member": "CoSi(100)", "rev-vdW-DF2": 1.01, "r²SCAN+rVV10": 0.91, "optB88-vdW": 1.09, "RPBE": 1.11}, {"member": "CoSi₂(111)", "note": "CCCCC* moves an atom of the slab by 1.28 Å, so it doesn't simply lie on the face as that was cut. CCC* moves an atom of the slab by 1.05 Å, so it doesn't simply lie on the face as that was cut. The top moves an atom of the slab by 1.48 Å, so it doesn't simply lie on the face as that was cut.", "rev-vdW-DF2": 1.6, "r²SCAN+rVV10": 1.64, "optB88-vdW": 1.51, "RPBE": 1.49}, {"member": "CsCl-type RuSi(110)", "note": "The top moves an atom of the slab by 1.44 Å, so it doesn't simply lie on the face as that was cut.", "rev-vdW-DF2": 1.56, "r²SCAN+rVV10": 1.58, "optB88-vdW": 1.38, "RPBE": 1.77}, {"member": "Ir(111)", "rev-vdW-DF2": 1.69, "r²SCAN+rVV10": 1.59, "optB88-vdW": 1.83, "RPBE": 1.74}, {"member": "Ir(211)", "rev-vdW-DF2": 1.14, "r²SCAN+rVV10": 1.11, "optB88-vdW": 1.34, "RPBE": 1.45}, {"member": "IrAl(110)", "rev-vdW-DF2": 1.23, "r²SCAN+rVV10": 1.2, "optB88-vdW": 1.25, "RPBE": 1.32}, {"member": "IrSi(011)", "rev-vdW-DF2": 1.33, "r²SCAN+rVV10": 1.54, "optB88-vdW": 1.47, "RPBE": 1.47}, {"member": "MnP-type RhSi(011)", "rev-vdW-DF2": 1.77, "r²SCAN+rVV10": 2.08, "optB88-vdW": 1.83, "RPBE": 1.97}, {"member": "Mo(110)", "rev-vdW-DF2": 0.59, "r²SCAN+rVV10": 0.62, "optB88-vdW": 0.55, "RPBE": 0.59}, {"member": "Mo(321)", "rev-vdW-DF2": 0.57, "r²SCAN+rVV10": 0.55, "optB88-vdW": 0.58, "RPBE": 0.57}, {"member": "Mo₃Si(110)", "rev-vdW-DF2": 1.5, "r²SCAN+rVV10": 1.6, "optB88-vdW": 1.45, "RPBE": 1.51}, {"member": "NbSi₂(10-12)", "note": "CCC* moves an atom of the slab by 0.91 Å, so it doesn't simply lie on the face as that was cut. The top moves distant atoms of the slab by up to 0.47 Å, so its energy may include a change of the face itself.", "rev-vdW-DF2": 1.0, "r²SCAN+rVV10": 1.12, "optB88-vdW": 0.96, "RPBE": 1.04}, {"member": "NiAl(110)", "rev-vdW-DF2": 1.31, "r²SCAN+rVV10": 1.33, "optB88-vdW": 1.17, "RPBE": 1.44}, {"member": "NiSi(111)", "note": "CCCCC* moves distant atoms of the slab by up to 0.54 Å, so its energy may include a change of the face itself.", "rev-vdW-DF2": 1.19, "r²SCAN+rVV10": 1.07, "optB88-vdW": 1.32, "RPBE": 1.39}, {"member": "NiSi₂(111)", "note": "The top moves an atom of the slab by 1.52 Å, so it doesn't simply lie on the face as that was cut.", "rev-vdW-DF2": 1.07, "r²SCAN+rVV10": 1.35, "optB88-vdW": 1.02, "RPBE": 1.13}, {"member": "PtSi(011)", "note": "CCC* moves an atom of the slab by 0.86 Å, so it doesn't simply lie on the face as that was cut. ", "rev-vdW-DF2": 2.61, "r²SCAN+rVV10": 2.95, "optB88-vdW": 2.57, "RPBE": 2.99}, {"member": "Rh(111)", "rev-vdW-DF2": 1.51, "r²SCAN+rVV10": 1.53, "optB88-vdW": 1.57, "RPBE": 1.5}, {"member": "Rh(211)", "rev-vdW-DF2": 0.93, "r²SCAN+rVV10": 1.02, "optB88-vdW": 0.84, "RPBE": 0.78}, {"member": "RhAl(110)", "rev-vdW-DF2": 1.75, "r²SCAN+rVV10": 1.6, "optB88-vdW": 1.79, "RPBE": 1.9}, {"member": "Ru(0001)", "rev-vdW-DF2": 1.2, "r²SCAN+rVV10": 1.2, "optB88-vdW": 1.24, "RPBE": 1.2}, {"member": "Ru(10-15)", "rev-vdW-DF2": 0.76, "r²SCAN+rVV10": 0.74, "optB88-vdW": 0.78, "RPBE": 0.8}, {"member": "RuAl(100)", "rev-vdW-DF2": 1.53, "r²SCAN+rVV10": 1.4, "optB88-vdW": 1.6, "RPBE": 1.77}, {"member": "TaSi₂(10-12)", "note": "CCC* moves an atom of the slab by 0.9 Å, so it doesn't simply lie on the face as that was cut. The top moves an atom of the slab by 1.24 Å, so it doesn't simply lie on the face as that was cut.", "rev-vdW-DF2": 0.9, "r²SCAN+rVV10": 0.86, "optB88-vdW": 0.68, "RPBE": 0.98}, {"member": "tetragonal MoSi₂(112)", "note": "CCCCC* moves an atom of the slab by 1.08 Å, so it doesn't simply lie on the face as that was cut. CCC* moves distant atoms of the slab by up to 0.52 Å, so its energy may include a change of the face itself.", "rev-vdW-DF2": 2.04, "r²SCAN+rVV10": 2.19, "optB88-vdW": 1.98, "RPBE": 1.94}, {"member": "tetragonal WSi₂(112)", "note": "CCCCC* moves an atom of the slab by 1.09 Å, so it doesn't simply lie on the face as that was cut. CCC* moves distant atoms of the slab by up to 0.5 Å, so its energy may include a change of the face itself.", "rev-vdW-DF2": 2.0, "r²SCAN+rVV10": 2.16, "optB88-vdW": 1.94, "RPBE": 1.89}, {"member": "γ-TiAl(110)", "note": "On a rigid slab the saddle has no imaginary mode, so its lowest one is left out of the rates. ", "rev-vdW-DF2": 1.32, "r²SCAN+rVV10": 1.36, "optB88-vdW": 1.24, "RPBE": 1.31}, {"member": "δ-Ni₂Si(100)", "note": "The top moves an atom of the slab by 0.97 Å, so it doesn't simply lie on the face as that was cut.", "rev-vdW-DF2": 1.47, "r²SCAN+rVV10": 1.52, "optB88-vdW": 1.69, "RPBE": 1.71}, {"member": "η₂-CuAl(001)", "rev-vdW-DF2": 1.74, "r²SCAN+rVV10": 1.5, "optB88-vdW": 1.85, "RPBE": 1.96}, {"member": "θ-CuAl₂(001)", "note": "CCCCC* moves distant atoms of the slab by up to 0.49 Å, so its energy may include a change of the face itself. CCC* moves an atom of the slab by 0.86 Å, so it doesn't simply lie on the face as that was cut. The top moves an atom of the slab by 0.87 Å, so it doesn't simply lie on the face as that was cut.", "rev-vdW-DF2": 1.49, "r²SCAN+rVV10": 1.59, "optB88-vdW": 1.39, "RPBE": 1.66}, {"member": "θ-CuAl₂(101)", "note": "CCCCC* moves an atom of the slab by 0.76 Å, so it doesn't simply lie on the face as that was cut. C2* moves an atom of the slab by 0.76 Å, so it doesn't simply lie on the face as that was cut. CCC* moves an atom of the slab by 0.89 Å, so it doesn't simply lie on the face as that was cut.", "rev-vdW-DF2": 1.63, "r²SCAN+rVV10": 1.6, "optB88-vdW": 1.57, "RPBE": 1.82}], "agreement": {"margin": 0.05, "all methods but RPBE": {"on_each_member's_sign": {"agree": 35, "disagree": 0}, "on_each_pair's_order": {"agree": 461, "disagree": 48, "too_close_to_tell": 86}}, "all methods": {"on_each_member's_sign": {"agree": 35, "disagree": 0}, "on_each_pair's_order": {"agree": 436, "disagree": 67, "too_close_to_tell": 92}}, "r²SCAN+rVV10 against rev-vdW-DF2": {"on_each_member's_sign": {"agree": 35, "disagree": 0}, "on_each_pair's_order": {"agree": 496, "disagree": 14, "too_close_to_tell": 85}, "mean_difference": 0.0294, "mean_absolute_difference_as_percent_of_the_mean_size": 6.8, "mean_absolute_difference_in_changes_between_members_as_percent_of_their_mean_size": 29.8}, "optB88-vdW against rev-vdW-DF2": {"on_each_member's_sign": {"agree": 35, "disagree": 0}, "on_each_pair's_order": {"agree": 515, "disagree": 23, "too_close_to_tell": 57}, "mean_difference": -0.006, "mean_absolute_difference_as_percent_of_the_mean_size": 6.2, "mean_absolute_difference_in_changes_between_members_as_percent_of_their_mean_size": 25.0}, "RPBE against rev-vdW-DF2": {"on_each_member's_sign": {"agree": 35, "disagree": 0}, "on_each_pair's_order": {"agree": 502, "disagree": 16, "too_close_to_tell": 77}, "mean_difference": 0.088, "mean_absolute_difference_as_percent_of_the_mean_size": 9.1, "mean_absolute_difference_in_changes_between_members_as_percent_of_their_mean_size": 31.7}}}]}